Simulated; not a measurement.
{"formula": "VCrIr2", "space_group": "P4/mmm", "property": "plasma frequency and Fermi velocity", "method": {"name": "r²SCAN", "program": "The DFT code and BoltzTraP2 26.3.1", "known_error": "In our tests on 28 metals, its plasma frequencies missed the measured ones by 13% in the median and were mostly too high, most of all in the magnets Fe and FeSn, at 1.7 and 2.6 times the measured."}, "notes": ["BoltzTraP2 interpolated the bands from 405 irreducible k-points. The sums over the Fermi surface are at 300 K, without spin–orbit coupling. The plasma frequency is Drude's, unscreened. All electrons are taken to have one mean free path λ, which isn't calculated. Correlations that make electrons heavier are left out.", "These are the figures of the magnetic order that is given, and can change much with that order.", "The remaining notes are on the crystal's structure and ground state.", "r²SCAN puts the magnetic metals Cr, Fe and Co too low in energy beside many of their compounds, so one that has been made can seem unstable, most of all where that element is among its competing phases.", "r²SCAN can give a metal moments that are too large, or that the real one lacks, and can choose the wrong order."], "values": {"plasma_frequency_eV": 3.91, "rms_fermi_velocity_1e5_m_per_s": 3.61, "resistivity_times_mean_free_path_1e-16_ohm_m2": 12.9, "lowest_plasma_frequency_eV": 3.77, "highest_plasma_frequency_eV": 4.19, "resistivity_times_mean_free_path_along_best_axis_1e-16_ohm_m2": 12.0, "resistivity_times_mean_free_path_along_worst_axis_1e-16_ohm_m2": 13.5}, "structure": {"cell": {"a": 3.884, "c": 3.609}, "sites": [["V", "1a", 0, 0, 0], ["Cr", "1c", 0.5, 0.5, 0], ["Ir", "2e", 0, 0.5, 0.5]], "relaxed_in": "r²SCAN", "starting_structure": "a calculated one from the Alexandria database"}, "ground_state": {"method": "r²SCAN", "program": "dft", "energy_above_hull_meV_per_atom": 18, "magnetic_order": "antiferromagnetic"}, "notes_on_the_results": {"notes": ["The plasma frequency is 3.77 eV in the ab plane and 4.19 along c, with a root mean square of 3.91. On their own k-mesh, these sums have 0.61 states per eV and atom at the Fermi level.", "The resistivity times λ is 13.5 × 10⁻¹⁶ Ω m² in the ab plane and 12.0 along c, with a harmonic mean of 12.9."]}, "run_times": {"this_property": ["r²SCAN single point with band energies, 5 runs (8 atoms, 10×10×10 k-mesh, spin-polarised): from 12 s (bands at 75 k-points) to 26 s (bands at 320 k-points) on 16 vCPUs (AMD EPYC), summing to 89 s.", "BoltzTraP2, band interpolation and Boltzmann transport, 3 runs (8 atoms): from 13 s (26 bands, 75 irreducible k-points) to 25 s (28 bands, 405 irreducible k-points) on 4 vCPUs (AMD EPYC), summing to 57 s.", "Together these used 28 vCPU-minutes."]}}